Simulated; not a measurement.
{"formula": "Cd2SnSiP4", "space_group": "I-4", "property": "point defect", "of": {"defect": "P vacancy"}, "method": {"name": "HSE06 supercell at one k-point, with the atoms held where r²SCAN left them after a search in PBEsol, and corrected for its size", "program": "VASP 6.6.1, with our DFT code for the band gap and the permittivities, and pydefect 0.10.1 for the correction", "known_error": "Seven anion vacancies' levels were 0.5 eV from measured ones on average."}, "notes": ["Charges from +3 to −3 were calculated, in a supercell of 48 atoms whose images lie 10.7 Å apart. There, at one mean-value k-point, away from Γ, VASP relaxed 20 defect structures with PBEsol, and then, with r²SCAN, the best at each charge that the defect held. A relaxation stops, often at its first step in the second functional, once it is predicted to gain under 4 meV more in the first or 8 meV in the second, and that gain is counted. One that runs out of steps may have up to 50 meV left. The size correction (after Kumagai and Oba) uses a static permittivity of 12.7 to 13.0 by axis.", "VASP then ran HSE06 on seven of the defect's structures and on the perfect cell, with the atoms held. Those are the states that were stable in r²SCAN or might become so, and the hybrid hasn't tested any other charge. The valence-band top is the perfect cell's highest level, moved by r²SCAN's step from its k-point to the true top, and the gap of 2.0 eV is HSE06's by our DFT code. These values leave out spin–orbit coupling, which hardly changes the ground state's gap.", "The remaining notes are on the crystal's structure and ground state.", "The gap in r²SCAN is typically 20 to 30% too narrow, by our tests."], "caution": "Some of these results are doubtful; see the notes after them.", "structure": {"cell": {"a": 5.81, "c": 11.054}, "sites": [["Cd", "2a", 0, 0, 0], ["Cd", "2c", 0, 0.5, 0.25], ["Sn", "2b", 0, 0, 0.5], ["Si", "2d", 0, 0.5, 0.75], ["P", "8g", 0.2231, 0.2709, 0.6338]], "relaxed_in": "r²SCAN", "starting_structure": "a calculated one, made by putting other elements into a structure from the Materials Project or the Crystallography Open Database and relaxing it with the learned potential PET-OMat"}, "values": {"host_band_gap_eV": 1.95, "stable_charges": [3, 1, 0, -1], "further_charges_may_be_stable": true, "transition_levels": [{"charges": "+3/+1", "above_valence_band_eV": 0.01, "below_conduction_band_eV": 1.94}, {"charges": "+1/0", "above_valence_band_eV": 1.0, "below_conduction_band_eV": 0.95}, {"charges": "0/-1", "above_valence_band_eV": 1.27, "below_conduction_band_eV": 0.69}]}, "ground_state": {"method": "r²SCAN", "program": "our DFT code", "energy_above_hull_meV_per_atom": 4, "magnetic_order": "none"}, "notes_on_the_results": {"notes": ["As the Fermi level rises through the gap, the defect's charge goes from +3 to +1, then 0, then −1. (+3/+1) lies 0.01 eV above the valence-band top and 1.94 eV below the conduction-band bottom. It takes more than one electron at once, but there the charge +2 lies 0.04 eV higher, so near that a negative U isn't shown. (+1/0) lies 1.00 eV above the valence-band top and 0.95 eV below the conduction-band bottom. (0/−1) lies 1.27 eV above the valence-band top and 0.69 eV below the conduction-band bottom.", "Counting from the valence-band top, the study from r²SCAN's energies, in the same gap, has (+1/0) at 0.96 eV; (0/−1) at 1.20 eV.", "At a charge of +3, its nearest Si (at first 2.26 Å away) moves about 0.55 Å outwards, its nearest Sn (at first 2.52 Å away) moves about 0.55 Å outwards, and its 2 nearest Cd (at first 2.56 to 2.59 Å away) move about 0.45 Å outwards. At a charge of +1, its nearest Si (at first 2.26 Å away) moves about 0.4 Å outwards, its nearest Sn (at first 2.52 Å away) moves about 0.5 Å inwards, and its 2 nearest Cd (at first 2.56 to 2.59 Å away) move about 0.25 Å outwards. At a charge of 0, with one unpaired electron and 38% of the atoms' spin on one Si, its nearest Si (at first 2.26 Å away) moves by under 0.05 Å on average, its nearest Sn (at first 2.52 Å away) moves about 0.5 Å inwards, and its 2 nearest Cd (at first 2.56 to 2.59 Å away) move about 0.25 Å outwards. At a charge of −1, its nearest Si (at first 2.26 Å away) moves about 0.15 Å inwards, its nearest Sn (at first 2.52 Å away) moves about 0.25 Å inwards, and its 2 nearest Cd (at first 2.56 to 2.59 Å away) move by up to 0.3 Å outwards and 0.9 Å inwards.", "That near the valence-band top, and at so high a charge, (+3/+1) may not lie in the gap at all, given the error of the correction for the cell's size."]}, "run_times": {"this_property": ["Our DFT code, r²SCAN single point (8 atoms, 4×4×4 k-mesh): 9 s on 4 vCPUs (AMD EPYC).", "Our DFT code, HSE06 single point with band energies (8 atoms, 4×4×4 k-mesh, bands at 2 k-points): 47 s on 16 vCPUs (AMD EPYC).", "Our DFT code, r²SCAN single point with band energies (8 atoms, 5×5×5 k-mesh, bands at 4 k-points): 9 s on 4 vCPUs (AMD EPYC).", "Our DFT code, r²SCAN DFPT Γ-point phonons, permittivity and Born charges with their ground state (8 atoms, 75 k-points, 7×7×7 k-mesh for the density and further k-points of its own for the field's response): 45 s on 16 vCPUs (AMD EPYC).", "pydefect, finite-size charge corrections, 30 runs: 2 to 4 s each on 4 vCPUs, summing to 74 s.", "Its runs, timed or not, include those on the perfect crystal, and the semilocal search for the defect's structures."]}}